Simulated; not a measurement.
{"formula": "EuSnI4", "space_group": "P2/m", "property": "effective masses", "method": {"name": "r²SCAN+rVV10 without spin–orbit coupling or phonons, as the bare bands' conductivity masses, averaged over each edge's carriers at 300 K", "program": "The DFT code and BoltzTraP2 26.3.1", "known_error": "We have no test on magnets or on bands as narrow as its holes', whose masses depend strongly on the functional, and whose real carriers often hop as small polarons."}, "notes": ["The layers lie in the bc plane.", "A carrier's mass is the harmonic mean over directions.", "The distance to the next band is the least at one k-point, among the states within 0.1 eV of the edge.", "A density-of-states mass is that of one band with both spins which would hold as many carriers.", "The moments are held in their order, which a real crystal may have lost at 300 K. Another order, even of nearly the same energy, can halve or double a heavy mass.", "Values are capped at 50 mₑ. A heavier mass is only rough, and the interpolation's noise can make it far too light.", "r²SCAN+rVV10 puts europium's filled 4f states too high, so the holes here may be theirs where a real crystal's aren't.", "The remaining notes are on the crystal's structure and ground state.", "r²SCAN can make the volume of a compound of divalent Eu 5% too small.", "r²SCAN puts europium's filled 4f states too high, so the real gap may be much wider than r²SCAN's.", "With spin–orbit coupling a gap in r²SCAN+rVV10 is usually too narrow, so it needn't be nearer the real one than the gap without.", "r²SCAN+rVV10 can choose the wrong magnetic order, or give one to a crystal that really has none."], "caution": "Some of these results are doubtful; see the notes after them.", "structure": {"cell": {"a": 6.978, "b": 4.557, "c": 7.949, "beta": 90.3}, "sites": [["Eu", "1a", 0, 0, 0], ["Sn", "1f", 0, 0.5, 0.5], ["I", "2m", 0.26, 0, 0.337], ["I", "2n", 0.2631, 0.5, 0.8296]], "relaxed_in": "r²SCAN+rVV10", "starting_structure": "a calculated one from the Alexandria database"}, "values": {"electron_mass_mₑ": 0.59, "electron_masses_by_direction_mₑ": {"along b": 0.26, "along c": 1.1, "along a": 3.2}, "electron_mass_within_layers_mₑ": 0.42, "electron_density_of_states_mass_mₑ": 0.86, "effective_density_of_conduction_states_at_300_K_per_cm3": 2e+19, "conduction_bottom_at": "Γ", "distance_to_the_next_conduction_band_of_its_spin_eV": 0.49, "distance_to_the_conduction_bottom_of_the_other_spin_eV": 0.04, "hole_mass_mₑ": 27, "hole_masses_by_direction_mₑ": {"along b": 9.3, "at 19° from the normal to the ab plane": "over 50", "at 19° from a": "over 50"}, "hole_mass_within_layers_mₑ": 18, "hole_density_of_states_mass_mₑ": 16, "effective_density_of_valence_states_at_300_K_per_cm3": 1.6e+21, "valence_top_at": "Γ", "distance_to_the_next_valence_band_of_its_spin_eV": 0.0, "distance_to_the_valence_top_of_the_other_spin_eV": 1.9}, "ground_state": {"method": "r²SCAN+rVV10", "program": "dft", "energy_above_hull_meV_per_atom": 5, "magnetic_order": "ferromagnetic", "kind_of_order_is_decided_in_this_method": false}, "notes_on_the_results": {"notes": ["Spin–orbit coupling, which is left out, takes much of r²SCAN+rVV10's gap, so the real masses may be far from these, and even several times lighter.", "Holes, whose edge lies at Γ: 9.33 mₑ along b, 410 at 19° from the normal to the ab plane and 930 at 19° from a, with a harmonic mean of 27.1. Within the layers the mass runs from 9.33 mₑ along b to 430 along c, with a harmonic mean of 18.3, or 15.7 with the heavier counted as 50. Their density-of-states mass, that of one band with both spins which would hold as many carriers as all their valleys do, is 15.9 mₑ. At the edge's own wavevector, the next band of its spin lies 0.04 eV lower. Among the states within 0.1 eV of the edge, that vertical distance falls to zero. The other spin's edge lies about 1.90 eV lower.", "The gap of these bands, 0.74 eV, is well under HSE06's, 2.56, so a light band's mass is probably too light.", "The remaining notes are on the crystal's structure and ground state.", "The magnetic order is undecided, since the lowest states are too close to rank with confidence."]}, "run_times": {"this_property": ["r²SCAN+rVV10 single point with band energies, 7 runs (6 atoms, 144 k-points, spin-polarised): from 12 s (bands at 1 k-point) to 69 s (bands at 320 k-points) on 16 vCPUs, summing to 2.9 min.", "BoltzTraP2, band interpolation and Boltzmann transport (6 atoms, 9 bands, 622 irreducible k-points): 72 s on 4 vCPUs (Intel Xeon).", "Together these used 51 vCPU-minutes."]}}